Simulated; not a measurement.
{"formula": "AuVI6", "space_group": "C2/m", "property": "magnetic ground state among collinear orders", "method": {"name": "r²SCAN+U+rVV10 (U = 1 eV on V)", "program": "dft", "known_error": "On oxides and halides with a U in our tests, it told rightly whether a magnet has a net moment or is an antiferromagnet in 158 of 184, missed measured ordered moments by 0.3 μB on average, and gave an order to 10 of 11 that really have none. Its competing phases and elements may have used any of our builds. Put on one zero, their energies agreed within 0.13 meV per atom in nine of ten, but about one magnetic run in fifty ended in another state."}, "notes": ["The moments are spins alone, and a site's is that within a sphere whose radius is about 0.4 of its atom's shortest bond.", "A label such as I1 counts that element's sites, in the structure's order.", "The values with spin–orbit coupling rest on a further run, with no atom moved and the spins started along c. All the others leave it out."], "caution": "Some of these results are doubtful; see the notes after them.", "values": {"magnetic_order": "antiferromagnetic", "kind_of_order_is_decided_in_this_method": false, "net_moment_μB_per_formula_unit": 0.0, "site_moments_μB": {"Au": [0.04, -0.04], "V": [2.03, -2.03], "I1": [0.11, -0.11], "I2": [0.03, -0.03]}, "with_spin_orbit": {"sizes_of_spin_moments_μB": {"V": 2.05}}, "without_it_on_the_same_k_points": {"sizes_of_spin_moments_μB": {"V": 2.02}}, "list_of_orders": [{"order": "the ground state's order (spins opposed in all of the V–V pairs at 6.80 Å and none at 7.46 Å)", "energy_meV_per_magnetic_atom": -2.3}, {"order": "parallel spins", "energy_meV_per_magnetic_atom": 0}, {"order": "spins opposed in all of the V–V pairs at 6.80 Å and half at 7.46 Å", "energy_meV_per_magnetic_atom": 12.3}, {"order": "spins opposed in all of the V–V pairs at 6.80 Å and all at 7.46 Å", "energy_meV_per_magnetic_atom": 22}]}, "structure": {"cell": {"a": 7.332, "b": 11.469, "c": 7.912, "beta": 121.61}, "sites": [["Au", "2a", 0, 0, 0], ["V", "2c", 0, 0, 0.5], ["I", "4i", 0.4324, 0, 0.7174], ["I", "8j", 0.0072, 0.1657, 0.2424]], "relaxed_in": "r²SCAN+U+rVV10 (U = 1 eV on V)", "starting_structure": "a calculated one from the Alexandria database"}, "ground_state": {"method": "r²SCAN+U+rVV10", "program": "dft", "energy_above_hull_meV_per_atom": 59}, "notes_on_the_results": {"notes": ["By their coarse meshes of k-points, the list's energies can be several meV off.", "The magnetic order is undecided, since the lowest states are too close to rank with confidence. One of them has a net moment of 1.9 μB per formula unit, and the values are for another. Spins are opposed in all of the V–V pairs at 6.81 Å and in none at 7.33 Å. The spins form alternating (010) layers, 5.7 Å apart. With its spins parallel, the net moment is 1.91 μB per formula unit, which counts the spin outside the spheres too.", "This is the lowest state found from 17 collinear starts. The list's distances and energies, per V, are from rougher runs with fewer k-points, on the structure relaxed from parallel spins. With the two compared states relaxed and with the full k-points, this state lies 1.1 meV per V below parallel spins. The list leaves out further states, from +24 up.", "The electrons with a U may settle in several states, and this is the lowest that a search found in this cell.", "The crystal comes out as a metal with its U, which suits insulators: a U favours moments, and an order of charges or orbitals that would open a gap can be missed."]}}